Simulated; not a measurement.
{"formula": "LaPd2As2", "space_group": "I4/mmm", "property": "sound speeds, the Debye temperature, and rough estimates of the thermal conductivity", "method": {"name": "Christoffel's equation for sound, starting from the crystal as relaxed in SCAN", "program": "VASP 6.6.1", "run_in": "SCAN", "by_quantity": ["Debye temperature, longitudinal speed of sound, transverse speed of sound: SCAN, from the elastic constants"], "in_general": "The elastic constants, from strained cells in the ground state's own method, give the speeds and the Debye temperature. Cahill's model gives the conductivity of a glass, and Slack's formula a rough one for the crystal, with no scattering calculated and the anharmonicity guessed from Poisson's ratio. In our test on 51 measured crystals, with r²SCAN's elastic constants, Slack's was typically off by a factor of 2.6, either way. The ground state's own program gives the stresses. Our own scripts fit the elastic constants to them, and apply the published formulas."}, "structure": {"cell": {"a": 4.319, "c": 10.367}, "sites": [["La", "2a", 0, 0, 0], ["Pd", "4d", 0, 0.5, 0.25], ["As", "4e", 0, 0, 0.3773]], "relaxed_in": "SCAN", "starting_structure": "a calculated one from the Materials Project"}, "values": {"longitudinal_sound_speed_of_a_polycrystal_in_km/s": 4.42, "shear_sound_speed_of_a_polycrystal_in_km/s": 2.16, "Debye_mean_of_the_sound_speeds_in_km/s": 2.41, "highest_sound_speed_in_any_direction_in_km/s": 4.63, "lowest_sound_speed_in_any_direction_in_km/s": 1.74, "acoustic_impedance_of_a_polycrystal_in_MRayl": 38.1, "Debye_temperature_from_the_elastic_constants_in_K": 268, "least_lattice_thermal_conductivity_at_300_K_by_Cahill's_model_in_W/(m_K)": 0.63, "lattice_thermal_conductivity_at_300_K_by_Slack's_formula_in_W/(m_K)": null}, "notes_on_the_results": {"notes": ["Sound, from the elastic constants by VASP's SCAN: in a polycrystal 4.42 km/s lengthwise and 2.16 in shear, from a bulk modulus of 115 GPa, a shear modulus of 40.3 GPa and a density of 8.61 g/cm³. Its acoustic impedance is 38.1 MRayl.", "The three waves' speeds in km/s are 4.51, 2.44 and 1.85 along a; 4.23, 2.44 and 2.44 along c. Over all directions they range from 1.74 to 4.63.", "Debye temperature: 268 K, from a mean speed of 2.41 km/s, which is over the single crystal's directions and weights the slowest waves most.", "Cahill's model gives 0.63 W/(m K) at 300 K for the conductivity that its lattice would have as a glass, which is roughly the least that it could have.", "In SCAN it is a metal, whose electrons carry and scatter heat, so Slack's estimate is left out."]}, "run_times": {"this_calculation": ["The learned potential PET-OMat, finite-difference Hessian to precondition DFT's relaxation, 4 runs (5 atoms): 9 to 10 s each on 4 vCPUs (Intel Xeon), summing to 38 s.", "VASP, SCAN relaxation in a fixed cell for the elastic constants, 4 runs (5 atoms, 16×16×16 k-mesh): from 9.0 min (2 steps) to 4.0 h (16 steps) on 32 vCPUs (AMD EPYC), summing to 8.0 h.", "Together these used 255 vCPU-hours."]}}